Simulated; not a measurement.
{"material": "amorphous SiO₂/largely crystalline HfO₂ with an oxide layer of 75% Yb and 25% Ta", "family": "dipole layers between amorphous silica and largely crystalline hafnia", "design": {"dopant": "Yb", "codopant": "Ta", "share": 25}, "added_cations_1e14_per_cm2": {"Ta": 1.81, "Yb": 5.44}, "method": "Learned potentials made this structure. NEP89 quenched the two films, and PET-MAD relaxed them, and then, with every mass set to 25 u, melted the middle of the stack at 5000 K, held it at 3200 K for 4.5 ps, cooled it to 1400 K in 9 ps and then to 100 K, and relaxed it. r²SCAN in VASP at 420 eV (PAW, Γ point, dipole correction) then relaxed it for up to 12 steps, towards 0.12 eV/Å. Atoms tagged 0 stayed where the potentials put them, and those tagged 2 moved as one body. A threshold shift is the vacuum step of a blank, which is the same stack with a layer of HfO₂, less this stack's. The learned potential is poor for open 4f shells, so it melted Lu in place of Yb, and only the DFT relaxation tells the two apart. There Yb is trivalent, with its 4f electrons held in the core, so their levels are left out of the gap. Our DFT code has no PAW file of Eu, Gd or Yb with 4f in the core, so VASP calculated these cells. The undoped ones are our DFT code's.", "check_against_measurements": "This method missed its check: for six elements, differences between mean shifts were 0.32 V off, where 0.25 was allowed and predicting no change gives 0.44. That supports a large change's direction, and not its size. The other quantities are unchecked. No measured shift was compared for Yb.", "limits": "There is no silicon channel, gate metal or fixed charge, and the layer was put at the interface by hand. The potentials have no explicit long-range electrostatics. PET-MAD's energies favour large dipoles more than r²SCAN's do, so it probably exaggerates differences between layers. The slab's free faces can set its gap. The melt's height is fixed by an assumed volume for each oxide, which the added thickness mostly repeats.", "note": "This is one small glass. Its step scatters from glass to glass by 0.6 to 1.2 V, depending on the layer, so only the mean of many is a prediction. A state's shares are of its weight inside VASP's PAW spheres, and another division would give other shares.", "zero_of_the_shifts": "The blank only adds HfO₂ to HfO₂, which should shift nothing, yet its vacuum step lies 0.26 ± 0.05 V from that of the stack with no layer, for an unknown cause. So the zero of these shifts is unsure by about that much, and those from the blank were mostly more negative than the measured ones.", "threshold_shift_of_all_cells_V": {"mean": 0.003, "standard_error": 0.075, "cells": 128, "mean_from_the_stack_with_no_layer": 0.268}, "r2SCAN": {"vacuum_step_hafnia_less_silica_eV": -1.445, "slab_gap_eV": 3.719, "highest_filled_state_shares": {"O": 0.86, "Si": 0.0, "Hf": 0.04, "Yb": 0.09, "Ta": 0.0}, "lowest_empty_state_shares": {"O": 0.17, "Si": 0.0, "Hf": 0.8, "Yb": 0.0, "Ta": 0.02}, "threshold_shift_V": -0.409, "largest_force_left_eV_per_angstrom": 0.205, "dopants": {"Ta": {"effective_coordination_number": 4.99, "oxygen_bond_angstrom": 1.939, "share_of_its_oxygens_on_Si": 0.09, "share_of_its_oxygens_on_Hf": 0.73}, "Yb": {"effective_coordination_number": 4.94, "oxygen_bond_angstrom": 2.199, "share_of_its_oxygens_on_Si": 0.57, "share_of_its_oxygens_on_Hf": 0.53}}, "Si_O_Si_bridges": 40, "oxygens_on_one_Si": 16, "O_O_bonds": 0}, "structure_from_the_learned_potentials": {"cell_angstrom": [10.5, 10.5, 29.0], "elements": "O O O O O O O O O O Si O O Si O Si O Si Si Si O O Si O Si Si O O O O O O O O O Si Si Si Si O O O O Si Si Si Si O O O O O O Si O Si Si Si O Si Si O O O Si O O O O O O O Hf O O Hf O O O Hf Hf O Hf O Hf Hf Hf Hf O Hf O O Hf O O O Hf Hf Hf O O O O O O O O O O O O Hf Hf O Hf Hf O O O Hf O O Hf O O O O O Hf O O O O O O Hf O O Hf O O O O Hf O O O O O O O Yb Yb Ta O Yb O O Ta Yb Yb O O O O Yb", "tags": "0000001010011001100101110011100000010111111100110101001010111010101111111112112222111122112121221122222111122212112212111111212121221221221122221111111111111111111111", "positions_angstrom": [[5.554, 1.892, 6.122], [6.562, 4.452, 5.614], [10.26, 9.547, 7.56], [0.335, 1.472, 8.679], [4.855, 10.169, 7.487], [3.696, 0.195, 5.146], [10.488, 6.806, 10.33], [0.95, 10.071, 5.233], [8.793, 8.241, 14.062], [6.982, 8.707, 7.588], [5.445, 3.518, 6.417], [5.265, 9.244, 12.523], [5.092, 1.14, 11.056], [2.313, 3.588, 6.05], [0.058, 5.784, 7.825], [3.458, 7.412, 9.52], [9.58, 4.511, 11.084], [0.138, 5.9, 6.211], [1.889, 1.726, 8.282], [5.775, 10.162, 11.306], [4.656, 7.613, 8.392], [2.08, 7.143, 8.704], [9.34, 6.789, 14.385], [7.832, 3.548, 9.478], [2.177, 0.62, 5.606], [10.296, 10.442, 8.888], [7.378, 7.877, 17.338], [2.699, 1.315, 11.993], [7.332, 10.393, 11.845], [8.821, 9.131, 5.529], [3.919, 3.954, 5.959], [5.776, 3.847, 8.007], [0.394, 7.495, 5.861], [2.238, 0.575, 7.215], [6.264, 9.827, 5.347], [7.161, 0.991, 16.095], [7.304, 8.705, 5.974], [3.7, 1.93, 10.834], [0.909, 6.117, 9.153], [8.103, 6.686, 11.566], [8.864, 0.173, 9.691], [6.378, 5.68, 9.974], [3.209, 8.441, 10.768], [2.838, 4.911, 10.94], [7.601, 5.665, 6.057], [6.919, 4.729, 8.811], [8.751, 0.488, 11.274], [3.35, 3.518, 17.407], [7.612, 5.646, 7.679], [3.84, 6.04, 10.327], [9.173, 5.46, 5.61], [8.643, 2.112, 11.658], [2.057, 3.175, 7.598], [10.387, 9.056, 6.017], [0.811, 9.737, 9.892], [5.102, 0.3, 6.003], [6.712, 5.787, 11.574], [5.566, 8.991, 8.353], [0.907, 3.136, 12.646], [2.062, 2.194, 13.273], [8.283, 3.556, 11.027], [7.103, 7.134, 5.52], [7.153, 4.243, 11.969], [1.957, 2.213, 5.184], [9.592, 6.08, 11.46], [1.336, 4.87, 5.7], [5.847, 9.447, 9.867], [5.62, 6.4, 12.506], [2.407, 5.568, 12.352], [1.614, 4.816, 9.862], [2.978, 1.562, 9.459], [9.967, 0.089, 12.23], [8.766, 2.482, 18.599], [8.269, 0.831, 14.913], [2.359, 6.307, 17.887], [1.346, 7.135, 22.321], [3.956, 0.676, 14.383], [2.227, 1.226, 19.421], [8.346, 5.77, 23.797], [10.096, 4.47, 23.426], [4.849, 1.886, 22.324], [4.849, 5.767, 23.793], [6.683, 4.669, 19.643], [0.946, 9.641, 16.053], [1.158, 4.863, 14.055], [6.646, 5.95, 16.067], [6.594, 9.719, 23.423], [6.599, 4.474, 23.424], [6.261, 10.133, 15.889], [6.579, 0.71, 19.602], [6.595, 8.246, 22.031], [1.644, 4.284, 19.715], [1.345, 1.884, 22.325], [8.51, 6.871, 20.183], [1.345, 8.575, 23.846], [8.344, 0.517, 23.801], [5.353, 8.618, 16.955], [3.474, 10.112, 19.857], [10.094, 9.721, 23.424], [3.097, 2.996, 22.04], [10.096, 2.996, 22.038], [8.343, 8.576, 23.843], [4.85, 3.326, 23.851], [2.225, 9.241, 18.693], [1.337, 6.936, 20.278], [6.629, 2.808, 19.064], [4.538, 4.598, 19.704], [4.843, 0.517, 23.796], [10.096, 8.246, 22.034], [3.096, 8.248, 22.034], [2.675, 0.922, 16.622], [8.346, 7.134, 22.319], [10.369, 5.559, 19.756], [7.1, 5.202, 17.878], [4.845, 7.135, 22.319], [3.097, 4.47, 23.426], [10.449, 1.891, 17.853], [1.347, 5.766, 23.794], [3.547, 8.766, 16.093], [3.617, 5.392, 16.551], [4.931, 6.684, 17.37], [8.847, 4.199, 19.656], [3.176, 6.23, 19.726], [9.949, 6.607, 18.143], [8.347, 3.327, 23.851], [10.072, 9.233, 18.185], [10.094, 5.718, 21.839], [7.692, 0.933, 17.664], [8.346, 1.884, 22.326], [4.684, 1.531, 20.2], [1.346, 3.324, 23.854], [3.089, 0.468, 21.84], [7.585, 9.444, 19.626], [3.096, 5.719, 21.84], [10.092, 0.468, 21.841], [3.16, 3.062, 19.312], [4.846, 8.575, 23.847], [6.593, 0.469, 21.84], [1.097, 0.28, 17.762], [4.533, 7.523, 20.203], [1.343, 0.516, 23.798], [6.598, 5.719, 21.836], [6.599, 2.997, 22.037], [3.095, 9.722, 23.424], [3.699, 3.526, 11.053], [5.209, 4.695, 15.567], [5.949, 7.686, 15.148], [8.433, 1.487, 20.216], [8.166, 5.773, 14.816], [5.088, 9.994, 18.623], [2.368, 8.874, 13.492], [6.976, 9.214, 14.033], [1.484, 9.895, 11.799], [8.591, 8.182, 18.73], [6.255, 2.272, 15.949], [3.814, 7.432, 12.653], [10.423, 3.647, 14.956], [0.139, 6.61, 15.323], [2.628, 10.056, 15.065], [4.206, 2.333, 15.695], [0.935, 7.667, 17.018], [2.587, 5.907, 15.021], [10.174, 6.15, 12.995], [1.275, 0.958, 14.021], [2.853, 3.242, 14.211], [9.807, 1.953, 13.909]]}, "structure_after_r2SCAN": {"cell_angstrom": [10.5, 10.5, 29.0], "elements": "O O O O O O O O O O Si O O Si O Si O Si Si Si O O Si O Si Si O O O O O O O O O Si Si Si Si O O O O Si Si Si Si O O O O O O Si O Si Si Si O Si Si O O O Si O O O O O O O Hf O O Hf O O O Hf Hf O Hf O Hf Hf Hf Hf O Hf O O Hf O O O Hf Hf Hf O O O O O O O O O O O O Hf Hf O Hf Hf O O O Hf O O Hf O O O O O Hf O O O O O O Hf O O Hf O O O O Hf O O O O O O O Yb Yb Ta O Yb O O Ta Yb Yb O O O O Yb", "tags": "0000001010011001100101110011100000010111111100110101001010111010101111111112112222111122112121221122222111122212112212111111212121221221221122221111111111111111111111", "positions_angstrom": [[5.554, 1.892, 6.122], [6.562, 4.452, 5.614], [10.26, 9.547, 7.56], [0.335, 1.472, 8.679], [4.855, 10.169, 7.487], [3.696, 0.195, 5.146], [10.474, 6.764, 10.336], [0.95, 10.071, 5.233], [8.998, 8.198, 14.11], [6.982, 8.707, 7.588], [5.445, 3.518, 6.417], [5.338, 9.16, 12.553], [5.133, 1.07, 11.06], [2.313, 3.588, 6.05], [0.058, 5.784, 7.825], [3.49, 7.323, 9.535], [9.585, 4.464, 11.14], [0.138, 5.9, 6.211], [1.889, 1.726, 8.282], [5.813, 10.087, 11.332], [4.656, 7.613, 8.392], [2.082, 7.123, 8.736], [9.55, 6.741, 14.415], [7.839, 3.537, 9.47], [2.177, 0.62, 5.606], [10.296, 10.442, 8.888], [7.529, 7.807, 17.291], [2.747, 1.239, 11.974], [7.39, 10.327, 11.854], [8.821, 9.131, 5.529], [3.919, 3.954, 5.959], [5.776, 3.847, 8.007], [0.394, 7.495, 5.861], [2.238, 0.575, 7.215], [6.264, 9.827, 5.347], [7.342, 0.909, 16.045], [7.304, 8.705, 5.974], [3.742, 1.855, 10.81], [0.911, 6.09, 9.158], [8.134, 6.635, 11.686], [8.875, 0.143, 9.701], [6.457, 5.701, 9.987], [3.233, 8.259, 10.86], [2.886, 4.836, 10.847], [7.601, 5.665, 6.057], [6.919, 4.729, 8.811], [8.793, 0.463, 11.283], [3.503, 3.552, 17.296], [7.612, 5.646, 7.679], [3.9, 5.862, 10.124], [9.173, 5.46, 5.61], [8.659, 2.079, 11.644], [2.057, 3.175, 7.598], [10.387, 9.056, 6.017], [0.85, 9.748, 9.868], [5.102, 0.3, 6.003], [6.733, 5.746, 11.596], [5.566, 8.991, 8.353], [1.058, 3.123, 12.591], [2.197, 2.171, 13.257], [8.284, 3.522, 11.019], [7.103, 7.134, 5.52], [7.145, 4.188, 11.966], [1.957, 2.213, 5.184], [9.623, 6.037, 11.496], [1.336, 4.87, 5.7], [5.866, 9.411, 9.875], [5.598, 6.321, 12.494], [2.491, 5.531, 12.256], [1.588, 4.763, 9.852], [3.0, 1.522, 9.439], [10.044, 0.086, 12.208], [8.921, 2.393, 18.551], [8.463, 0.807, 14.878], [2.563, 6.259, 17.786], [1.547, 6.999, 22.233], [4.047, 0.769, 14.296], [2.366, 1.179, 19.395], [8.546, 5.634, 23.709], [10.297, 4.334, 23.338], [5.049, 1.75, 22.236], [5.049, 5.631, 23.705], [6.824, 4.551, 19.611], [1.124, 9.632, 16.041], [1.349, 4.85, 13.975], [6.807, 5.888, 16.051], [6.795, 9.583, 23.335], [6.8, 4.338, 23.336], [6.448, 10.052, 15.806], [6.762, 0.606, 19.53], [6.795, 8.11, 21.943], [1.847, 4.224, 19.594], [1.546, 1.748, 22.237], [8.744, 6.792, 20.12], [1.546, 8.439, 23.758], [8.545, 0.381, 23.712], [5.532, 8.565, 16.884], [3.628, 10.111, 19.766], [10.295, 9.585, 23.336], [3.298, 2.86, 21.951], [10.297, 2.86, 21.95], [8.544, 8.44, 23.755], [5.05, 3.19, 23.762], [2.402, 9.196, 18.614], [1.532, 6.813, 20.197], [6.82, 2.703, 19.003], [4.705, 4.426, 19.652], [5.043, 0.381, 23.708], [10.297, 8.11, 21.946], [3.297, 8.111, 21.946], [2.864, 0.921, 16.635], [8.546, 6.998, 22.23], [10.525, 5.485, 19.673], [7.211, 5.162, 17.88], [5.046, 6.999, 22.231], [3.298, 4.334, 23.338], [10.617, 1.852, 17.806], [1.548, 5.63, 23.706], [3.761, 8.788, 15.998], [3.773, 5.409, 16.393], [5.085, 6.635, 17.253], [9.023, 4.116, 19.576], [3.353, 6.071, 19.642], [10.142, 6.559, 18.071], [8.548, 3.191, 23.762], [10.251, 9.193, 18.141], [10.294, 5.582, 21.75], [7.868, 0.829, 17.615], [8.547, 1.748, 22.237], [4.869, 1.418, 20.112], [1.546, 3.188, 23.765], [3.289, 0.332, 21.751], [7.775, 9.358, 19.587], [3.297, 5.583, 21.751], [10.292, 0.332, 21.752], [3.318, 2.994, 19.171], [5.046, 8.439, 23.759], [6.794, 0.333, 21.751], [1.253, 0.246, 17.731], [4.798, 7.233, 20.156], [1.544, 0.38, 23.71], [6.798, 5.582, 21.748], [6.8, 2.861, 21.948], [3.295, 9.586, 23.336], [3.734, 3.448, 11.038], [5.38, 4.621, 15.526], [6.132, 7.597, 15.096], [8.618, 1.382, 20.151], [8.384, 5.729, 14.883], [5.274, 9.867, 18.582], [2.436, 8.911, 13.508], [7.135, 9.094, 13.972], [1.553, 9.801, 11.759], [8.775, 8.111, 18.664], [6.422, 2.189, 15.936], [3.822, 7.319, 12.875], [10.607, 3.665, 14.892], [0.398, 6.568, 15.292], [2.778, 10.094, 15.034], [4.398, 2.38, 15.63], [1.143, 7.66, 17.013], [2.882, 6.017, 14.782], [10.304, 6.111, 12.99], [1.381, 0.994, 14.061], [2.972, 3.269, 14.174], [9.938, 1.977, 13.857]]}, "run_times": ["melt and quench of 2 cells with the learned potential PET-MAD, 64 runs (166 atoms): 2,061 to 5,567 s each on 4 vCPUs (AMD EPYC, Intel Xeon).", "r²SCAN relaxation in VASP, 128 runs (166 atoms): 935 to 7,889 s each on 16 vCPUs (AMD EPYC, Intel Xeon).", "HSE06 single point in VASP, 4 runs (166 atoms): 1,552 to 1,945 s each on 16 vCPUs (AMD EPYC)."]}